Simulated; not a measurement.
{"formula": "Ce2NiGa12", "space_group": "P4/nbm", "property": "orbital make-up of the electronic states", "method": {"name": "r²SCAN, with Löwdin's projections of the states", "program": "our DFT code", "known_error": "In our tests on 61 crystals, our DFT code and VASP agreed within 0.05 eV on a centre and 1 point on a share nine times in ten, but another choice of orbitals often changes a share by 10 to 60% of itself, and typically moves a centre by 0.1 eV, or by 0.3 for an early metal's d and 0.7 for a metal's p."}, "notes": ["Our DFT code projects the states on free atoms' orbitals, made orthogonal by Löwdin's method, and our own script averages over energy, so counts and shares are approximate.", "A shell's centre is the mean energy of the middle 80% of its filled states, over all its element's atoms, and its marks are the means around their 10% and 90% points. Its count includes its share of the bonds, so a formally empty shell has one too.", "Energies are from the Fermi level, and states are counted down to −12 eV, or −17 for Ce 5d, Ga 4s and Ga 4p. A shell may have gaps between its marks, so its centre is a mean and needn't be a level. Weight in a distant band can pull a mark far out, and the centre too.", "Densities of states are of both spins, and are converged to about 5%, except beside narrow peaks and in dips. Those at the Fermi level are averaged over about 0.1 eV, so beside a steep edge they take in its tail.", "The rest of the states lies in shells that aren't named, such as most elements' outer s, or in no orbital, as between the atoms. Most metals' empty p shells aren't projected on, so their neighbours' counts and shares take in part of that weight.", "The d shell of Ce is wide enough to take in part of the neighbours' states, so its weight in the filled states and at the Fermi level can be too high.", "These states are calculated without spin–orbit coupling, which would split Ce 4f.", "The remaining notes are on the crystal's structure and ground state.", "r²SCAN leaves the 4f electron of trivalent Ce at the Fermi level, which can make an insulator a metal. A partly filled 4f shell has several states in r²SCAN, and a calculation can end in one that is up to 0.1 eV per atom above the lowest.", "r²SCAN can give a metal moments that are too large, or that the real one lacks, and can choose the wrong order."], "caution": "The crystal's structure or ground state is in some doubt; see the notes after the results.", "values": {"filled_shells": {"Ce 5d": {"electrons_per_atom": 2.2, "centre_eV": -2.8, "lower_mark_eV": -7.6, "upper_mark_eV": -0.7}, "Ce 4f": {"electrons_per_atom": 1.2, "centre_eV": -0.45, "lower_mark_eV": -1.6, "upper_mark_eV": -0.2}, "Ni 3d": {"electrons_per_atom": 8.9, "centre_eV": -2.34, "lower_mark_eV": -3.5, "upper_mark_eV": -1.4}, "Ga 4s": {"electrons_per_atom": 1.0, "centre_eV": -6.66, "lower_mark_eV": -10.1, "upper_mark_eV": -2.4}, "Ga 4p": {"electrons_per_atom": 2.0, "centre_eV": -3.72, "lower_mark_eV": -8.6, "upper_mark_eV": -1.0}}, "states_at_the_fermi_level_per_eV_per_atom": 0.3, "mean_states_per_eV_per_atom_in_ranges_from_the_fermi_level": {"−1.5 to 0 eV": 0.45, "−0.3 to 0 eV": 0.34, "0 to 0.3 eV": 0.34, "0 to 1.5 eV": 1.02}, "shares_at_the_fermi_level_percent": {"Ga 4p": 38, "Ce 4f": 31, "Ce 5d": 13, "Ga 4s": 11, "Ni 3d": 5, "the rest": 3}, "states_at_the_fermi_level_per_eV_per_atom_of_its_element": {"Ce 5d": 0.29, "Ce 4f": 0.71, "Ni 3d": 0.21, "Ga 4s": 0.041, "Ga 4p": 0.14}}, "structure": {"origin_choice": 2, "cell": {"a": 6.02, "c": 15.37}, "sites": [["Ce", "4h", 0.75, 0.25, 0.2432], ["Ni", "2c", 0.75, 0.25, 0], ["Ga", "4g", 0.25, 0.25, 0.1811], ["Ga", "4g", 0.25, 0.25, 0.3401], ["Ga", "8m", 0.0003, 0.9997, 0.0832], ["Ga", "8m", 0.0718, 0.9282, 0.5718]], "relaxed_in": "r²SCAN", "starting_structure": "a measured one from the Crystallography Open Database"}, "ground_state": {"method": "r²SCAN", "program": "our DFT code", "energy_above_hull_meV_per_atom": 0, "magnetic_order": "antiferromagnetic"}, "notes_on_the_results": {"notes": ["Within 1.5 eV of the Fermi level the density of states, per eV and atom and averaged over about 0.1 eV, is highest (2.24) at +1.45 eV. Within 1.5 eV of the Fermi level it is lowest (0.30) at −0.10 eV.", "The remaining notes are on the crystal's structure and ground state.", "In its magnetic order, a distortion shifts atoms by up to 0.01 Å, which is averaged out in the structure that is given."]}, "run_times": {"this_property": ["Our DFT code, r²SCAN single point with density of states, with its SCF unconverged (60 atoms, 54 k-points, 330-point k-mesh for the density of states, spin-polarised): 50 min on 16 vCPUs (Intel Xeon).", "Our DFT code, r²SCAN single point with density of states (60 atoms, 54 k-points, 330-point k-mesh for the density of states, spin-polarised): 2.1 h on 32 vCPUs (Intel Xeon).", "Together these used 80 vCPU-hours."]}}